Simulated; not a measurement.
{"formula": "Ti2Ni9Ga", "space_group": "P4/mmm", "property": "magnetic moments under pressure", "method": {"name": "r²SCAN, from cells of slightly less and more volume with the shape and atoms relaxed, at 0 K", "program": "dft", "known_error": "In our tests of r²SCAN on three strongly magnetic metals, the net moment's fall with pressure was within 12% of the measured one in two of them, but three times too small in YFe₂, and in 29 crystals whose d ln m/d ln V was 1 or more, another meta-GGA found no magnetic order in half, and typically differed by a factor of two in the rest."}, "caution": "The crystal's structure or ground state is in some doubt; see the notes after the results.", "values": {"log_moment_slope_with_log_volume": 2.06, "hydrostatic_bulk_modulus_GPa": 211}, "structure": {"cell": {"a": 3.565, "c": 10.634}, "sites": [["Ti", "2g", 0, 0, 0.33], ["Ni", "1c", 0.5, 0.5, 0], ["Ni", "2e", 0, 0.5, 0.5], ["Ni", "2h", 0.5, 0.5, 0.332], ["Ni", "4i", 0, 0.5, 0.1649], ["Ga", "1a", 0, 0, 0]], "relaxed_in": "r²SCAN", "starting_structure": "a calculated one from the Alexandria database"}, "ground_state": {"method": "r²SCAN", "program": "dft", "energy_above_hull_meV_per_atom": 1, "magnetic_order": "ferromagnetic", "kind_of_order_is_decided_in_this_method": false}, "notes_on_the_results": {"notes": ["With 2% less and more volume (steps of 0.02 in ln V), and the shape and atoms relaxed, in the same magnetic order, the pressure changes by +4.41 and −4.02 GPa, which is a bulk modulus of 211 GPa. Each 1% of volume changes a by 0.33% and c by 0.33%.", "The integral of the spin density's size, which is 0.09 μB per atom, changes by −4.13% when squeezed and by +4.13% when stretched, so d ln m/d ln V is 2.06. The net moment changes by −0.012 and +0.010 μB per formula unit.", "The remaining notes are on the crystal's structure and ground state.", "The magnetic order is undecided, since the lowest states are too close to rank with confidence. DFT often gives a metal weak moments that the real one lacks, so this one's may not be real."]}, "run_times": {"this_property": ["r²SCAN relaxation in a fixed cell, 7 runs (12 atoms, 726 k-points, spin-polarised, 3 steps): 17 to 41 s each on 16 vCPUs, summing to 2.8 min."]}}